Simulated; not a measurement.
{"property": "binding of a point defect to a dislocation", "host": "Si", "host_structure": "diamond-cubic", "dislocation": "90° Shockley partial", "burgers_vector": "1/6⟨112⟩, 2.22 Å long", "line": "⟨110⟩", "glide_plane": "{111}", "form": "glide set, with the double-period reconstruction", "defect": "interstitial As", "series": ["Interstitials at the 90° Shockley partial (double period) in Si, by defect", "Interstitial As at the dislocations of Si, by dislocation", "Interstitial As at the 90° Shockley partial (double period) in diamond-cubic elements, by host"], "definition": "The defect's energy in the perfect crystal less that at its best place found at the core, each over the same cell without it, so that a positive value means attraction. The defect is defined by the atoms added and removed, and may take any shape. The main value has the Fermi level at the middle of each method's own gap, and on each side the charge that HSE06 makes stable there, among those found. The cores' own bands keep their filling.", "cell": "A periodic cell of 576 atoms, 15.4 Å long along the line, has two straight dislocations of opposite sign, joined by a ribbon of intrinsic stacking fault. Each lies 19 Å from the nearest other, and the cell was strained to cancel its mean stress, except along the line. One dislocation takes the defect.", "method": "Plane-wave PAW DFT in our DFT code, at 0 K, with no vibrations or spin–orbit coupling. Every run has a cutoff of 330 eV (the middle of its fade, and below the program's default for many elements) and Gaussian smearing of 0.01 eV. r²SCAN relaxed the structures, at its own lattice. The values in HSE06 and a dielectric-dependent r²SCAN hybrid (8.5% exact exchange, which is 1/ε∞ in r²SCAN) are single points on those. Each supercell's energy follows our DFT code's search for lower electronic states, magnetic ones included. The reference is a perfect supercell of 576 atoms with the same length along the line. Forces are under 0.02 eV/Å, at the k-point (¼, ¼, ¼). Charged cells have Kumagai and Oba's correction, with r²SCAN's static permittivity (a mean of 11.7), and the two cells are aligned by the potential at the atoms farthest from the cores. A charge counts only where our own test finds its carriers bound to the defect, and not spread through the cell or along a core. A carrier that only a hybrid's own relaxation would trap is missed.", "search": "At the core the learned potential PET-MAD made 96 relaxations, from unlike hollows and other places and from random leaps. At each charge of the main search another learned potential relaxed 76 starts. In 144 more in all, the interstitial had changed places with a near atom. DFT relaxed 15 structures: the lowest of those, and at other charges its own lowest. The perfect crystal was searched likewise, with 28 in DFT.", "known_errors": "This kind of calculation missed its small check against measurements. In Si, r²SCAN binds neutral O 44% and neutral B 90% more strongly than measured, and neutral Au 53% more weakly, though measurements average over sites. A weaker check of sites, mostly against images of nitride alloys, passed with 9 of 10: in eight cases in GaN, AlN and diamond (four from one experiment) r²SCAN puts the solute on the observed side of the core, as its size alone would, and in GaN it picks the dislocation that gathers more Al, but not the one that gathers more Mg. Binding energies in other hosts, and the charge levels, are unchecked. In 15 repeats, a cell with 1.8 times the atoms changed r²SCAN's binding by 0.025 eV (3%) on average, and by up to 0.08 eV (20%) for a charged dopant in GaAs. In 5, a longer line changed it by 0.016 eV (1%) on average. In 29 random cases, two searches from different seeds, one twice as wide and neither with exchanges of atoms, gave main values within 0.05 eV in 25. For a vacancy and an interstitial in SiC they differed by 0.6 and 0.7 eV (19 and 66%). In 6 cases the energy at some charge differed by over 0.1 eV, so the other charges and the levels are less sure. On 67 bindings in 14 semiconductors, r²SCAN in VASP differed by 0.024 eV (2%) on average, and at most by 0.18 eV (43%), for Cu in InP. That leaves out five in which VASP ended in another spin state, and those in which it gave no value. In 58 tests of r²SCAN, PBEsol and RPBE on small cells, these settings gave forces within 0.5% of those at 600 eV with the default cores.", "doubts": ["Some of these results are doubtful; see the notes after them."], "charge": {"at_the_core": 1, "in_the_perfect_crystal": 0}, "binding_energy_eV": {"r²SCAN": 2.87, "HSE06": 2.91, "dielectric-dependent r²SCAN hybrid": 2.95}, "agreement": "All find attraction. They span 0.08 eV, or 3% of their mean size.", "by_charge": {"+3": {"r²SCAN at the core": "leaves holes in a band", "r²SCAN in the perfect crystal": "4 Si at 2.42–2.43 Å, 0.0 μB"}, "+2": {"r²SCAN at the core": "not calculated", "r²SCAN in the perfect crystal": "4 Si at 2.42 Å, 1.0 μB"}, "+1": {"r²SCAN at the core": "3 Si at 2.33–2.38 Å, 0.0 μB", "r²SCAN in the perfect crystal": "3 Si at 2.22–2.35 Å, 0.0 μB", "binding_eV": {"r²SCAN": 3.11, "HSE06": 3.09}}, "0": {"r²SCAN at the core": "3 Si at 2.33–2.38 Å, 1.0 μB", "r²SCAN in the perfect crystal": "4 Si at 2.27–2.81 Å, 1.0 μB", "binding_eV": {"r²SCAN": 2.94, "HSE06": 2.91}}, "−1": {"r²SCAN at the core": "3 Si at 2.33–2.39 Å, 0.0 μB", "r²SCAN in the perfect crystal": "4 Si at 2.26–2.62 Å, 0.0 μB", "binding_eV": {"r²SCAN": 2.82, "HSE06": 2.78}}, "−3": {"r²SCAN at the core": "leaves electrons in a band", "r²SCAN in the perfect crystal": "not calculated"}}, "charge_levels": {"about": "Transitions between the charges that count, in eV above the perfect crystal's valence edge, so with no shallow, hydrogen-like ones. HSE06 has only the charges that r²SCAN makes stable, or nearly so, in or near its gap, at the core or in the crystal. The core's are given only within the window in which the clean core stays neutral, as judged by the clean array's bands and by opening a bond to trap two carriers.", "r²SCAN": {"crystal's_gap": 0.77, "in_the_perfect_crystal": {"+3/0": 0.16, "0/−1": 0.51}, "window": [0.07, 0.59], "at_the_core": {"+1/0": 0.31}, "binding_eV_with_the_Fermi_level_at_the_window's_ends": [2.93, 2.86]}, "HSE06": {"crystal's_gap": 1.15, "in_the_perfect_crystal": {"+3/+1": 0.35, "+1/0": 0.4, "0/−1": 0.81}, "window": [0.09, 0.97], "at_the_core": {"+1/0": 0.58, "0/−1": 0.93}, "binding_eV_with_the_Fermi_level_at_the_window's_ends": [2.57, 2.78]}}, "by_place": {"about": "r²SCAN's binding at each unlike place that it relaxed, with the charge −1 there and in the perfect crystal.", "columns": ["x from the core's middle (Å)", "y", "the clean site's volume (% over the crystal's)", "nearest atoms", "binding (eV)"], "rows": [[0.4, -0.4, 0.2, "3 Si at 2.33–2.39 Å", 2.82], [0.4, -0.4, 0.2, "3 Si at 2.33–2.39 Å", 2.62], [-0.4, -0.4, 0.1, "3 Si at 2.32–2.38 Å", 2.45], [-1.1, 0.5, 0.5, "3 Si at 2.30–2.35 Å", 2.25], [3.3, -2.7, -1.3, "4 Si at 2.37–2.44 Å", 0.83]]}, "structures_in_r²SCAN": {"about": "Of the main states. Atoms are given in Å from the guest, with z along the line, and at the core y normal to {111}. The crystal's nearest neighbours are 2.36 Å apart. An interstitial's clean site is the six nearest atoms of the clean cell. A Löwdin charge depends on its basis, and suits only a comparison of the two places.", "clean_core": {"period_ang": 7.7, "in_7.70_ang_of_line": {"rings_of_3_4_5_or_7_atoms": {"5": 4, "7": 8}, "atoms_without_their_four_usual_neighbours": {}}, "shortest_and_longest_bonds_ang": {"Si–Si": [2.31, 2.46]}, "least_and_greatest_bond_angle_deg": [94, 134]}, "at_the_core": {"ang_from_the_core's_middle": 0.6, "side": "level with its middle", "clean_site's_Voronoi_volume_percent_over_the_crystal's": 0.2, "electron's_potential_energy_at_the_clean_site_over_the_far_atoms'_eV": -0.05, "nearest_atoms": "3 Si at 2.33–2.38 Å", "host_atoms_that_moved_over_0.3_bonds": 4, "Lowdin_charge_e": -0.12, "moment_added_to_the_cell_muB": 0.0, "charge_correction_eV": 0.06, "atoms": ["As 0.00 0.00 0.00", "Si -1.12 0.89 -1.84", "Si -1.13 0.89 1.84", "Si -0.35 -2.36 0.00", "Si 2.43 -0.08 2.10", "Si 2.44 -0.08 -2.10", "Si 0.32 -0.08 -3.31", "Si 0.32 -0.08 3.31", "Si 3.25 0.79 0.00", "Si -0.54 3.20 1.88", "Si -0.54 3.20 -1.90", "Si 0.71 -3.22 1.89", "Si 0.71 -3.22 -1.90", "Si -3.32 0.10 -1.91", "Si -3.33 0.10 1.91", "Si -2.54 -3.10 0.00", "Si 2.86 -2.38 1.93", "Si 2.86 -2.38 -1.94"]}, "in_the_perfect_crystal": {"nearest_atoms": "4 Si at 2.27–2.81 Å", "host_atoms_that_moved_over_0.3_bonds": 1, "Lowdin_charge_e": -0.05, "moment_added_to_the_cell_muB": 1.0, "guest's_Hirshfeld_moment_muB": 0.35, "relaxation_volume_from_the_cell's_pressure_ang3": 19.8, "atoms": ["As 0.00 0.00 0.00", "Si -2.00 -0.03 1.07", "Si 1.68 1.19 0.96", "Si 2.49 0.24 -1.06", "Si -1.30 -2.30 0.98", "Si -2.46 0.97 -1.02", "Si -0.03 -2.91 -0.94", "Si -1.13 0.20 -2.85", "Si 2.23 -2.13 -0.97", "Si 1.13 0.98 -2.87", "Si 2.31 0.20 2.95", "Si 1.16 3.44 0.97", "Si -1.14 -2.15 -2.88", "Si -2.37 1.04 3.05", "Si -0.05 -2.92 2.89", "Si -2.26 3.32 -0.94", "Si 2.19 -2.15 2.86", "Si -0.02 4.10 -0.97"]}}, "notes_on_the_results": {"doubts": ["Atoms over two bonds from the defect moved by up to 1.4 Å, so the core has shifted or been rebuilt, and the value holds for one defect in each 15 Å of line."]}, "run_times": ["r²SCAN relaxation of the host alone in the dipole's cell, with a search for lower electronic states, in our DFT code (576 atoms): 339 s on 32 vCPUs (AMD EPYC).", "a search of a defect's sites and shapes, with the learned potential PET-MAD, 2 runs (576 atoms): 301 to 657 s each on 16 vCPUs (AMD EPYC, Intel Xeon).", "r²SCAN relaxation of the defect in the dipole's cell, with a search for lower electronic states, in our DFT code, 15 runs (577 atoms): 30 to 89 s each on one H100.", "relaxations with a learned potential, and not DFT, 18 runs (577 atoms): 6 to 26 s each on one shared H100.", "r²SCAN relaxation of the host after the guest has left, in the dipole's cell, with a search for lower electronic states, in our DFT code, 6 runs (576 atoms): 32 to 41 s each on one H100.", "HSE06 single point of the defect in the dipole's cell, with a search for lower electronic states, in our DFT code, 3 runs (577 atoms): 55 to 57 s each on one H100.", "HSE06 single point of the host alone in the dipole's cell, with a search for lower electronic states, in our DFT code (576 atoms): 44 s on one H200.", "r²SCAN relaxation of carriers that the clean core traps, in the dipole's cell, with a search for lower electronic states, in our DFT code, 2 runs (576 atoms): 328 to 339 s each on 32 vCPUs (AMD EPYC).", "dielectric-dependent r²SCAN hybrid single point of the defect in the dipole's cell, with a search for lower electronic states, in our DFT code (577 atoms): 69 s on one H100.", "dielectric-dependent r²SCAN hybrid single point of the host alone in the dipole's cell, with a search for lower electronic states, in our DFT code (576 atoms): 54 s on one H200.", "r²SCAN relaxation of the host alone in the perfect supercell, with a search for lower electronic states, in our DFT code (576 atoms): 321 s on 32 vCPUs (AMD EPYC).", "r²SCAN relaxation of the defect in the perfect supercell, with a search for lower electronic states, in our DFT code, 28 runs (577 atoms): 28 to 72 s each on one H100.", "HSE06 single point of the defect in the perfect supercell, with a search for lower electronic states, in our DFT code, 5 runs (577 atoms): 53 to 56 s each on one H100.", "HSE06 single point of the host alone in the perfect supercell, with a search for lower electronic states, in our DFT code (576 atoms): 47 s on one H100.", "dielectric-dependent r²SCAN hybrid single point of the defect in the perfect supercell, with a search for lower electronic states, in our DFT code (577 atoms): 75 s on one H100.", "dielectric-dependent r²SCAN hybrid single point of the host alone in the perfect supercell, with a search for lower electronic states, in our DFT code (576 atoms): 56 s on one H200."]}